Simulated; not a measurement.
{"formula": "Li2MnTiSe4", "space_group": "P2/m", "property": "magnetic ground state among collinear orders", "method": {"name": "r²SCAN", "program": "dft", "known_error": "On metals of V to Ni other than oxides and halides in our tests, it told rightly whether a magnet has a net moment or is an antiferromagnet in 82 of 96, made strong magnets' net moments 14% too large on average, and gave moments to 13 of 22 that have no magnetic order. Its competing phases and elements may have used any of our builds. Put on one zero, their energies agreed within 0.13 meV per atom in nine of ten, but about one magnetic run in fifty ended in another state."}, "notes": ["The moments are spins alone, and a site's is that within a sphere whose radius is about 0.4 of its atom's shortest bond.", "The polarisation is averaged over about 0.1 eV.", "Without a U, r²SCAN can turn an insulating sulfide or selenide with moments into a metal, as r²SCAN did GaV₄S₈ in our tests, though most such metals had no gap in HSE06 either.", "r²SCAN can give a metal moments that are too large, or that the real one lacks, and can choose the wrong order."], "caution": "Some of these results are doubtful; see the notes after them.", "values": {"magnetic_order": "ferromagnetic", "kind_of_order_is_decided_in_this_method": true, "net_moment_μB_per_formula_unit": 5.0, "magnetisation_T": 0.38, "site_moments_μB": {"Mn": 4.24, "Ti": 0.4}, "spin_polarisation_at_fermi_level_percent": 100, "whole_band_gap_of_the_insulating_spin_eV": 0.78, "list_of_orders": [{"order": "parallel spins", "energy_meV_per_magnetic_atom": 0}, {"order": "spins opposed in none of the Mn–Mn pairs at 3.71 Å, none at 6.58 Å, all of the Mn–Ti pairs at 6.67 Å and all of the Mn–Mn pairs at 6.69 Å", "energy_meV_per_magnetic_atom": 7.2}, {"order": "spins opposed in all of the Mn–Mn pairs at 3.71 Å, all at 6.58 Å and all at 6.69 Å (no moment on Ti)", "energy_meV_per_magnetic_atom": 7.2}]}, "structure": {"cell": {"a": 6.583, "b": 3.711, "c": 6.687, "beta": 109.21}, "sites": [["Li", "1a", 0, 0, 0], ["Li", "1e", 0.5, 0.5, 0], ["Mn", "1f", 0, 0.5, 0.5], ["Ti", "1g", 0.5, 0, 0.5], ["Se", "2m", 0.2503, 0, 0.7304], ["Se", "2n", 0.2656, 0.5, 0.2633]], "relaxed_in": "r²SCAN", "starting_structure": "a calculated one from the Alexandria database"}, "ground_state": {"method": "r²SCAN", "program": "dft", "energy_above_hull_meV_per_atom": 17}, "notes_on_the_results": {"notes": ["By their coarse meshes of k-points, the list's energies can be several meV off.", "This is the lowest state found from 15 collinear starts. The list's distances and energies, per Mn or Ti atom, are from rougher runs with fewer k-points, on the structure relaxed from parallel spins. With the two compared states relaxed and with the full k-points, the best other state (spins opposed in all of the Mn–Mn pairs at 3.71 Å, all at 6.58 Å and all at 6.69 Å) lies 6.2 meV per Mn or Ti atom higher. The list leaves out further states, from +9.2 up.", "It is a half-metal, with its gap in the minority spin."]}}